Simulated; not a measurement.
{"formula": "C8H12O6P2", "space_group": "P2_1/c", "property": "orbital make-up of the electronic states", "method": {"name": "r²SCAN+rVV10, with Löwdin's projections of the states", "program": "our DFT code", "known_error": "In our tests on 61 crystals, our DFT code and VASP agreed within 0.05 eV on a centre and 1 point on a share nine times in ten, but another choice of orbitals often changes a share by 10 to 60% of itself, and typically moves a centre by 0.1 eV, or by 0.3 for an early metal's d and 0.7 for a metal's p."}, "notes": ["Our DFT code projects the states on free atoms' orbitals, made orthogonal by Löwdin's method, and our own script averages over energy, so counts and shares are approximate.", "A shell's centre is the mean energy of the middle 80% of its filled states, over all its element's atoms, and its marks are the means around their 10% and 90% points. Its count includes its share of the bonds, so a formally empty shell has one too.", "What a shell has below the lowest energy that is counted, as in the 2s bands of N, O and F, is left out, so its count can be short.", "Energies are from the valence-band top, and states are counted down to −12 eV. A shell may have gaps between its marks, so its centre is a mean and needn't be a level. Weight in a distant band can pull a mark far out, and the centre too.", "The shares of the highest filled and the lowest empty state are means over any states that are degenerate with them. Those within 0.3 eV can differ, since a flatter band nearby can outweigh that state.", "The rest of the states lies in shells that aren't named, such as most elements' outer s, or in no orbital, as between the atoms.", "The remaining notes are on the crystal's structure and ground state.", "In a crystal of molecules, the gap in r²SCAN+rVV10 was typically 35 to 45% narrower than by G₀W₀ in our tests."], "values": {"filled_shells": {"C 2p": {"electrons_per_atom": 3.0, "centre_eV": -4.2, "lower_mark_eV": -8.6, "upper_mark_eV": -0.5}, "H 1s": {"electrons_per_atom": 0.6, "centre_eV": -5.83, "lower_mark_eV": -9.8, "upper_mark_eV": -2.5}, "P 3p": {"electrons_per_atom": 1.3, "centre_eV": -6.24, "lower_mark_eV": -9.3, "upper_mark_eV": -3.4}, "O 2p": {"electrons_per_atom": 5.0, "centre_eV": -4.01, "lower_mark_eV": -8.7, "upper_mark_eV": -1.8}}, "shares_within_0.3_eV_of_the_valence_band_top_percent": {"C 2p": 85, "O 2p": 6, "H 1s": 3, "P 3p": 2, "the rest": 3}, "shares_within_0.3_eV_of_the_conduction_band_bottom_percent": {"C 2p": 84, "H 1s": 3, "P 3p": 2, "O 2p": 1, "the rest": 9}, "shares_of_the_highest_filled_state_percent": {"C 2p": 84, "O 2p": 8, "H 1s": 3, "P 3p": 2, "the rest": 3}, "shares_of_the_lowest_empty_state_percent": {"C 2p": 81, "H 1s": 6, "P 3p": 3, "O 2p": 1, "the rest": 10}}, "structure": {"cell": {"a": 8.469, "b": 7.557, "c": 9.314, "beta": 119.47}, "sites": [["C", "4e", 0.0803, 0.1346, 0.1147], ["C", "4e", 0.0838, 0.5635, 0.412], ["C", "4e", 0.1633, 0.0719, 0.0279], ["C", "4e", 0.1759, 0.6337, 0.3206], ["H", "4e", 0.0822, 0.7075, 0.2102], ["H", "4e", 0.145, 0.2385, 0.2054], ["H", "4e", 0.2353, 0.5275, 0.283], ["H", "4e", 0.2913, 0.1285, 0.051], ["H", "4e", 0.3656, 0.0318, 0.5479], ["H", "4e", 0.4679, 0.6755, 0.6996], ["P", "4e", 0.3613, 0.7231, 0.9466], ["O", "4e", 0.2753, 0.5668, -0.0049], ["O", "4e", 0.4649, 0.6637, 0.8623], ["O", "4e", 0.4973, 0.6763, 0.607]], "relaxed_in": "r²SCAN+rVV10", "starting_structure": "a measured one from the Crystallography Open Database"}, "ground_state": {"method": "r²SCAN+rVV10", "program": "our DFT code", "energy_above_hull_meV_per_atom": 65, "magnetic_order": "none"}, "run_times": {"this_property": ["Our DFT code, r²SCAN+rVV10 single point with density of states (56 atoms, 48 k-points, 448-point k-mesh for the density of states): 90 s on 16 vCPUs (Intel Xeon)."]}}